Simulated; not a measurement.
{"formula": "Rb2SnF8", "space_group": "C2/m", "property": "orbital make-up of the electronic states", "method": {"name": "r²SCAN, with Löwdin's projections of the states", "program": "our DFT code", "known_error": "In our tests on 61 crystals, our DFT code and VASP agreed within 0.05 eV on a centre and 1 point on a share nine times in ten, but another choice of orbitals often changes a share by 10 to 60% of itself, and typically moves a centre by 0.1 eV, or by 0.3 for an early metal's d and 0.7 for a metal's p."}, "notes": ["Our DFT code projects the states on free atoms' orbitals, made orthogonal by Löwdin's method, and our own script averages over energy, so counts and shares are approximate.", "A shell's centre is the mean energy of the middle 80% of its filled states, over all its element's atoms, and its marks are the means around their 10% and 90% points. Its count includes its share of the bonds, so a formally empty shell has one too.", "What a shell has below the lowest energy that is counted, as in the 2s bands of N, O and F, is left out, so its count can be short.", "Energies are from the valence-band top, and states are counted down to −12 eV, or −17 for Rb 4p and Sn 5s. A shell may have gaps between its marks, so its centre is a mean and needn't be a level. Weight in a distant band can pull a mark far out, and the centre too.", "The shares of the highest filled and the lowest empty state are means over any states that are degenerate with them. Those within 0.3 eV can differ, since a flatter band nearby can outweigh that state.", "The rest of the states lies in shells that aren't named, such as most elements' outer s, or in no orbital, as between the atoms. Most metals' empty p shells aren't projected on, so their neighbours' counts and shares take in part of that weight.", "These states are calculated without spin–orbit coupling, which would split Rb 4p and Sn 5p.", "The remaining notes are on the crystal's structure and ground state.", "The gap of a halide in r²SCAN is typically 25 to 35% too narrow, by our tests."], "structure": {"cell": {"a": 11.011, "b": 6.134, "c": 6.883, "beta": 119.48}, "sites": [["Rb", "4i", 0.2537, 0, 0.7487], ["Sn", "2a", 0, 0, 0], ["F", "4i", 0.1746, 0, 0.2933], ["F", "4i", 0.4269, 0, 0.4561], ["F", "8j", 0.0778, 0.2259, 0.8898]], "relaxed_in": "r²SCAN", "starting_structure": "a calculated one from the Alexandria database"}, "values": {"filled_shells": {"Rb 4p": {"electrons_per_atom": 6.0, "centre_eV": -6.34, "lower_mark_eV": -6.4, "upper_mark_eV": -6.2}, "Sn 5s": {"electrons_per_atom": 0.5, "centre_eV": -4.68, "lower_mark_eV": -4.8, "upper_mark_eV": -4.5}, "Sn 5p": {"electrons_per_atom": 0.7, "centre_eV": -2.4, "lower_mark_eV": -2.9, "upper_mark_eV": -1.8}, "F 2p": {"electrons_per_atom": 5.5, "centre_eV": -1.25, "lower_mark_eV": -4.6, "upper_mark_eV": -0.2}}, "shares_within_0.3_eV_of_the_valence_band_top_percent": {"F 2p": 99, "the rest": 1}, "shares_within_0.3_eV_of_the_conduction_band_bottom_percent": {"F 2p": 94, "the rest": 6}, "shares_of_the_highest_filled_state_percent": {"F 2p": 99, "the rest": 1}, "shares_of_the_lowest_empty_state_percent": {"F 2p": 93, "the rest": 7}}, "ground_state": {"method": "r²SCAN", "program": "our DFT code", "energy_above_hull_meV_per_atom": 24, "magnetic_order": "none"}, "notes_on_the_results": {"notes": ["The highest energy at which Rb 4p holds most of the states is −6.20 eV, and the next band begins 1.40 eV above that."]}, "run_times": {"this_property": ["Our DFT code, r²SCAN single point with density of states (11 atoms, 180 k-points, 1,440-point k-mesh for the density of states): 16 s on 16 vCPUs (AMD EPYC)."]}}